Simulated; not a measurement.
{"formula": "CaCuSb", "space_group": "P6_3/mmc", "property": "point defect", "of": {"defect": "interstitial Cu"}, "method": {"name": "HSE06 supercell at one k-point, with the atoms held where r²SCAN left them after a search in PBEsol, and corrected for its size", "program": "VASP 6.6.1, with our DFT code for the band gap and the permittivities, and pydefect 0.10.1 for the correction", "known_error": "This sort of defect wasn't checked systematically, but donors' levels deeper than 0.1 eV were 0.3 eV from measured ones on average, and anion vacancies' 0.5 eV; those tests had no host whose gap r²SCAN closes."}, "notes": ["Charges from +3 to −1 were calculated, in a supercell of 48 atoms whose images lie 11.3 Å apart. There, at one mean-value k-point, away from Γ, VASP relaxed nine defect structures with PBEsol, and then, with r²SCAN, the best at each charge that the defect held. A relaxation stops, often at its first step in the second functional, once it is predicted to gain under 4 meV more in the first or 8 meV in the second, and that gain is counted. One that runs out of steps may have up to 50 meV left. The size correction (after Kumagai and Oba) uses a static permittivity of 18 to 24 by axis, from our DFT code's perturbation theory with r²SCAN. That functional gives this crystal next to no gap, so the permittivity is a rough one, from a coarse k-mesh that avoids the points of high symmetry, and with the response to a field in HSE06.", "Where Cu has a partly filled d or f shell, its levels are less sure, since its structures and spins are r²SCAN's, and a hybrid too can misplace such a shell.", "A shallow level's depth isn't the hybrid's own, since the model takes its mass and permittivity from the study in r²SCAN."], "caution": "Some of these results are doubtful; see the notes after them.", "values": {"host_band_gap_eV": 0.29, "stable_charges": [1, 0], "transition_levels": [{"charges": "+1/0", "above_valence_band_eV": 0.28, "below_conduction_band_eV": 0.01, "kind": "shallow donor"}]}, "structure": {"cell": {"a": 4.432, "c": 8.241}, "sites": [["Ca", "2a", 0, 0, 0], ["Cu", "2c", "1/3", "2/3", 0.25], ["Sb", "2d", "1/3", "2/3", 0.75]], "relaxed_in": "r²SCAN", "starting_structure": "a measured one from the Crystallography Open Database"}, "ground_state": {"method": "r²SCAN", "program": "our DFT code", "energy_above_hull_meV_per_atom": 0, "magnetic_order": "none"}, "notes_on_the_results": {"notes": ["VASP then ran HSE06 on two of the defect's structures and on the perfect cell, with the atoms held. Those are the states that were stable in r²SCAN or might become so, and the hybrid hasn't tested any other charge. The valence-band top is the perfect cell's highest level, moved by r²SCAN's step from its k-point to the true top, and the gap of 0.3 eV is HSE06's by our DFT code. Spin–orbit coupling is left out, and may narrow that gap by up to a few tenths of an eV.", "As the Fermi level rises through the gap, the defect's charge goes from +1 to 0. (+1/0) is shallow: no deeper state of its electron was found, and a hydrogen-like model with a calculated band mass of 0.32 free-electron masses binds it by roughly 0.012 eV. No negative state was found to be stable in the gap.", "Counting from the valence-band top, the study from r²SCAN's energies, in the same gap, has (+1/0) shallow, about 0.012 eV from the conduction-band bottom by a hydrogen-like model.", "At a charge of +1, it has 1 Cu at 2.39 Å, 4 Sb at 2.71 to 2.76 Å and 3 Ca at 2.88 Å, and one Cu atom has moved 1.2 Å away from it.", "In HSE06 some of the charge is in a band at a charge of 0, so that state is left out.", "These further numbers aren't settled. A state at a charge of 0 isn't counted, since some of the charge is in a band. If it is counted, then by HSE06's own states, at +1 and 0, (+1/0) lies 0.05 eV inside the conduction band. The energy of so spread an electron depends on the cell. At its one k-point, the perfect crystal's lowest empty level lies 0.33 eV above the conduction-band bottom, and the electron gains up to 0.12 eV by exchange with itself.", "Only its likeliest places were calculated, so a lower one may have been missed. With so narrow a gap in r²SCAN the bands are far from parabolic, so the band mass is rough, and so is a shallow level's depth. Only the nearest neighbours are listed, so longer bonds may be left out.", "In r²SCAN the crystal's bands meet or nearly do, so its step to the valence-band top is rough.", "The remaining notes are on the crystal's structure and ground state.", "The ground state's bands, in r²SCAN, touch or overlap only slightly, and that functional can close a real gap.", "Spin–orbit coupling takes the ground state's density of states at the Fermi level from 0.02 to 0.06 per eV per atom."]}, "run_times": {"this_property": ["Our DFT code, r²SCAN single point (6 atoms, 75 k-points): 5 s on 4 vCPUs (AMD EPYC).", "Our DFT code, HSE06 single point with band energies (6 atoms, 144 k-points, bands at 1 k-point): 30 s on 16 vCPUs (AMD EPYC).", "Our DFT code, r²SCAN single point with band energies (6 atoms, 196 k-points, bands at 4 k-points): 7 s on 4 vCPUs (AMD EPYC).", "Our DFT code, r²SCAN DFPT permittivity and Born charges with their ground state, stopped by an error (6 atoms, 75 k-points): 64 s on 16 vCPUs (AMD EPYC).", "Our DFT code, HSE06 DFPT permittivity and Born charges with their ground state (6 atoms, 75 k-points): 12 min on 16 vCPUs (AMD EPYC).", "Our DFT code, r²SCAN DFPT Γ-point phonons with their ground state (6 atoms, 75 k-points): 8.6 min on 4 vCPUs (AMD EPYC).", "pydefect, finite-size charge corrections, 10 runs: 2 s each on 4 vCPUs, summing to 20 s.", "Its runs, timed or not, include those on the perfect crystal, and the semilocal search for the defect's structures."]}}